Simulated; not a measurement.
{"formula": "SrCaMnS3", "space_group": "Cmcm", "property": "refractive index and optical absorption", "method": {"name": "r²SCAN by independent particles, moved to HSE06's gap, without excitons, local fields, phonons or spin–orbit coupling", "program": "dft", "known_error": "We have no test on magnets, and in our tests on 54 other crystals with direct gaps over 1.2 eV, it missed the refractive index measured below the gap by 3% on average."}, "notes": ["In a magnet one shift for all transitions is crude, and those within an ion's own shell, which colour many such crystals, are missing.", "The onsets share the error of HSE06's gap. In our tests on eight chalcogenides of divalent manganese, HSE06 missed the measured gap by 0.3 eV on average, and was about 1 eV too narrow in the one oxide.", "The remaining notes are on the crystal's structure and ground state.", "r²SCAN can choose the wrong magnetic order, or give one to a crystal that really has none."], "caution": "Some of these results are doubtful; see the notes after them.", "structure": {"cell": {"a": 4.019, "b": 13.203, "c": 10.769}, "sites": [["Sr", "4c", 0, 0.245, 0.25], ["Ca", "4a", 0, 0, 0], ["Mn", "4c", 0, 0.5234, 0.25], ["S", "4c", 0, 0.9209, 0.25], ["S", "8f", 0, 0.3647, 0.58]], "relaxed_in": "r²SCAN", "starting_structure": "a calculated one from the Open Quantum Materials Database"}, "values": {"refractive_index_at_long_wavelengths": 2.18, "electronic_permittivity": 4.75, "refractive_index_at_589_nm": 2.28, "refractive_index_at_589_nm_by_polarisation": {"along a": 2.32, "along b": 2.24, "along c": 2.28}, "birefringence_at_long_wavelengths": 0.06, "birefringence_at_589_nm": 0.081, "abbe_number": 15, "onset_of_direct_absorption_at_1_per_μm_eV": 3.48, "onset_above_band_gap_eV": 0.54, "onset_of_direct_absorption_at_10_per_μm_eV": 3.61, "direct_absorption_at_589_nm_per_μm": 0, "efficiency_of_an_ideal_solar_cell_0.5_μm_thick_by_direct_absorption_percent": 1.4}, "ground_state": {"method": "r²SCAN", "program": "dft", "energy_above_hull_meV_per_atom": 68, "magnetic_order": "antiferromagnetic"}, "notes_on_the_results": {"notes": ["Every transition is moved up by 0.96 eV, which makes the least direct gap 2.94 eV, as in HSE06. That is also its band gap.", "The transition across r²SCAN's least direct gap is forbidden or nearly so: its Kane energy 2|p|²/m is under 0.01 eV. The first transition at that point whose mean Kane energy is 1 eV or more lies 1.50 eV higher.", "Direct absorption that is under 1 per μm, but can still matter in a thick piece, begins at the least direct gap of 2.94 eV.", "Some polarisation reaches 1 per μm at 3.39 eV, and at 3.52 eV all of them do, a spread of 0.13 eV. By axis, it is first reached at 3.52 eV along a, 3.52 eV along b and 3.39 eV along c.", "Up to 10 eV, the mean ε₂, smoothed by 0.1 eV, has peaks of 5.8 at 5.9 eV and 6.2 at 7.7 eV.", "Sunlight (AM1.5G) offers 2.2 mA/cm² above the band gap of 2.94 eV, of which a film 500 nm thick on a mirror, with no reflection at its front, absorbs 0.6. With only the radiative loss of a perfect absorber with that gap, a film's efficiency would be 1.4%.", "The order of its spins splits polarisations that the given structure makes alike, so the spread of the onsets is unsure, and the birefringence may owe something to that order.", "The remaining notes are on the crystal's structure and ground state.", "Without a U, the gap in r²SCAN of a compound with moments on an open d shell can be several times too narrow."]}, "run_times": {"this_property": ["HSE06 single point with band energies (24 atoms, 12 k-points, bands at 7 k-points, spin-polarised): 81 s on 16 vCPUs (Intel Xeon).", "r²SCAN single point with independent-particle optics (24 atoms, 72 k-points, 36-point k-mesh for the optics, 271 bands, k·p interpolation between the k-points, spin-polarised): 4.6 min on 16 vCPUs (Intel Xeon).", "r²SCAN single point with independent-particle optics (24 atoms, 72 k-points, 1 k-point for the optics, 101 empty bands, spin-polarised): 65 s on 16 vCPUs (Intel Xeon).", "Together these used 1.9 vCPU-hours."]}}